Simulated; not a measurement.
{"formula": "BaYCoMnO5", "space_group": "P4mm", "property": "band gap", "method": {"name": "HSE06, without phonons or spin–orbit coupling", "program": "dft", "known_error": "In our tests HSE06 left no gap in two magnets that are measured to have one of about 1 eV or more."}, "notes": ["The calculation keeps the crystal's symmetry, so it could miss a gap that needs orbitals or charges to order, or atoms to pair.", "The remaining notes are on the crystal's structure and ground state.", "r²SCAN+U can choose the wrong magnetic order, or give one to a crystal that really has none.", "With a U, an order of the d orbitals can distort a crystal far more than it really does."], "caution": "Some of these results are doubtful; see the notes after them.", "structure": {"cell": {"a": 3.899, "c": 7.587}, "sites": [["Ba", "1a", 0, 0, 0], ["Y", "1a", 0, 0, 0.4823], ["Co", "1b", 0.5, 0.5, 0.2537], ["Mn", "1b", 0.5, 0.5, 0.7241], ["O", "1b", 0.5, 0.5, 0.9886], ["O", "2c", 0.5, 0, 0.3067], ["O", "2c", 0.5, 0, 0.6778]], "relaxed_in": "r²SCAN+U (U = 2.3 eV on Co and 1.7 eV on Mn)", "starting_structure": "a calculated one from the Materials Project"}, "values": {"band_gap_eV": 0.0, "sizes_of_the_largest_moments_within_atomic_spheres_μB": {"Mn": 3.48, "Co": 2.41}}, "ground_state": {"method": "r²SCAN+U", "program": "dft", "energy_above_hull_meV_per_atom": 39, "band_gap_eV": 0.0, "magnetic_order": "ferrimagnetic", "kind_of_order_is_decided_in_this_method": false}, "notes_on_the_results": {"notes": ["Neither spin has a gap at the Fermi level in HSE06.", "HSE06's state is the lower of two that were found with the d or f orbitals filled differently, by 13 meV per atom.", "The remaining notes are on the crystal's structure and ground state.", "The crystal's relaxation began in space group Cmm2 with 18 atoms in the primitive cell, and ended within 0.03 Å of the higher symmetry of space group P4mm.", "Another structure of this formula, one from the Materials Project in space group P4/nmm, lies 30 meV per atom below the crystal.", "The crystal comes out as a metal with its U, which suits insulators: a U favours moments, and an order of charges or orbitals that would open a gap can be missed."]}, "run_times": {"this_property": ["HSE06 single point with band energies, 2 runs (9 atoms, 128 k-points, bands at 1 k-point, spin-polarised): 37 s to 2.1 min each on 16 vCPUs (AMD EPYC).", "PBEsol+U single point, 2 runs (9 atoms, 24 k-points, spin-polarised): 7 to 9 s each on 4 vCPUs (AMD EPYC).", "PBEsol+U search for the lowest filling of the orbitals (9 atoms, 24 k-points, spin-polarised, light settings): 50 s on 4 vCPUs (AMD EPYC).", "Together these used 48 vCPU-minutes."]}}